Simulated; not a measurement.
{"formula": "SrCa2F7", "space_group": "Cm", "property": "electric field gradients and quadrupole couplings", "method": {"name": "r²SCAN", "program": "dft", "known_error": "In our tests on 74 crystals, none a known magnet or with a U, 83 quadrupole couplings lay typically 10% from the measured ones, but small ones can be far off, and in four salts with nearly degenerate d orbitals Fe's Mössbauer splittings were mostly 1.6 to 3 times too large."}, "notes": ["The gradients are for atoms at rest. Vzz is the tensor's principal value of largest size. A coupling is the size of eQVzz/h, for the isotope's tabulated quadrupole moment Q (Stone, IAEA, INDC(NDS)-0833, 2021). A site's number counts its element's sites in the structure's order.", "The gradients are those of the magnetic state, whose order, uneven filling of the orbitals or slight distortion can give a site a gradient or an asymmetry that the structure's symmetry forbids. Where it makes a site's atoms differ, the largest is given. An NQR line leaves out the hyperfine field of that order, which would split it.", "The remaining notes are on the crystal's structure and ground state.", "Where the moments lie on non-metals, the gap in r²SCAN can be far narrower than a hybrid functional's.", "r²SCAN can choose the wrong magnetic order, or give one to a crystal that really has none."], "caution": "The crystal's structure or ground state is in some doubt; see the notes after the results.", "values": {"sites": {"Sr": {"Vzz_1e21_V_per_m2": 3.18, "asymmetry": 0.79, "isotope": "87Sr", "quadrupole_coupling_size_MHz": 23.5, "highest_NQR_line_MHz": 3.7}, "Ca1": {"Vzz_1e21_V_per_m2": 0.94, "asymmetry": 0.35, "Vzz_axis": "towards a neighbouring F", "isotope": "43Ca", "quadrupole_coupling_size_MHz": 0.928, "highest_NQR_line_MHz": 0.196}, "Ca2": {"Vzz_1e21_V_per_m2": -1.45, "asymmetry": 0.23, "Vzz_axis": "towards a neighbouring F", "isotope": "43Ca", "quadrupole_coupling_size_MHz": 1.43, "highest_NQR_line_MHz": 0.304}, "F1": {"Vzz_1e21_V_per_m2": 0.35, "asymmetry": 0.61}, "F2": {"Vzz_1e21_V_per_m2": 8.65, "asymmetry": 0.31}, "F3": {"Vzz_1e21_V_per_m2": -1.6, "asymmetry": 0.15}, "F4": {"Vzz_1e21_V_per_m2": 31.8, "asymmetry": 0.08}, "F5": {"Vzz_1e21_V_per_m2": -0.61, "asymmetry": 0.04}, "F6": {"Vzz_1e21_V_per_m2": 10.1, "asymmetry": 0.04}, "F7": {"Vzz_1e21_V_per_m2": -0.34, "asymmetry": 0.39}}}, "structure": {"cell": {"a": 6.791, "b": 3.982, "c": 9.895, "beta": 93.66}, "sites": [["Sr", "2a", 0, 0, 0], ["Ca", "2a", 0.2844, 0, 0.3531], ["Ca", "2a", 0.639, 0, 0.6674], ["F", "2a", 0.2982, 0, 0.588], ["F", "2a", 0.3477, 0, 0.0906], ["F", "2a", 0.6182, 0, 0.4358], ["F", "2a", 0.6483, 0, 0.1765], ["F", "2a", 0.6585, 0, 0.9021], ["F", "2a", 0.9367, 0, 0.2814], ["F", "2a", 0.9794, 0, 0.7436]], "relaxed_in": "r²SCAN", "starting_structure": "a calculated one from the Alexandria database"}, "ground_state": {"method": "r²SCAN", "program": "dft", "energy_above_hull_meV_per_atom": 63, "magnetic_order": "ferromagnetic", "kind_of_order_is_decided_in_this_method": false}, "notes_on_the_results": {"notes": ["The remaining notes are on the crystal's structure and ground state.", "The magnetic order is undecided, since the lowest states are too close to rank with confidence."]}, "run_times": {"this_property": ["r²SCAN single point with electric field gradients (10 atoms, 288 k-points, spin-polarised): 22 s on 16 vCPUs (AMD EPYC)."]}}